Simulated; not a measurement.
{"formula": "K2Dy4Cu4S9", "space_group": "C2/m", "property": "electric field gradients and quadrupole couplings", "method": {"name": "r²SCAN", "program": "our DFT code", "known_error": "In our tests on 74 crystals, 83 quadrupole couplings of various elements lay typically 10% from the measured ones, and within 25% four times in five, though small ones can be far off."}, "notes": ["The gradients are for atoms at rest. Vzz is the tensor's principal value of largest size. A coupling is the size of eQVzz/h, for the isotope's tabulated quadrupole moment Q (Stone, IAEA, INDC(NDS)-0833, 2021). A site's number counts its element's sites in the structure's order.", "Any hyperfine field from the 4f moments of Dy is left out.", "The remaining notes are on the crystal's structure and ground state.", "Dy is calculated as trivalent, with its 4f electrons held in the core, so their moment and levels are left out. Its PAW file is pslibrary's, regenerated with an added f projector that was set by agreement with VASP.", "r²SCAN puts Cu's and Ag's filled d levels too high, so such a compound's gap is typically 0.6 to 1.1 eV too narrow, and can close."], "caution": "Some of these results are doubtful; see the notes after them.", "structure": {"cell": {"a": 13.679, "b": 3.932, "c": 15.844, "beta": 109.64}, "sites": [["K", "4i", 0.0283, 0, 0.7688], ["Dy", "4i", 0.2339, 0, 0.6047], ["Dy", "4i", 0.3452, 0, 0.9458], ["Cu", "4i", 0.246, 0, 0.2285], ["Cu", "4i", 0.4312, 0, 0.5389], ["S", "2a", 0, 0, 0], ["S", "4i", 0.1366, 0, 0.4248], ["S", "4i", 0.3003, 0, 0.1038], ["S", "4i", 0.349, 0, 0.7785], ["S", "4i", 0.3906, 0, 0.3733]], "relaxed_in": "r²SCAN", "starting_structure": "a measured one from the Crystallography Open Database"}, "values": {"sites": {"K": {"Vzz_1e21_V_per_m2": -1.12, "asymmetry": 0.23, "isotope": "39K", "quadrupole_coupling_size_MHz": 1.64, "highest_NQR_line_MHz": 0.825}, "Dy1": {"Vzz_1e21_V_per_m2": null}, "Dy2": {"Vzz_1e21_V_per_m2": null}, "Cu1": {"Vzz_1e21_V_per_m2": 3.95, "asymmetry": 0.87, "Vzz_axis": "towards a neighbouring S", "isotope": "63Cu", "quadrupole_coupling_size_MHz": 21.0, "highest_NQR_line_MHz": 11.7}, "Cu2": {"Vzz_1e21_V_per_m2": -1.75, "asymmetry": 0.9, "Vzz_axis": "along b", "isotope": "63Cu", "quadrupole_coupling_size_MHz": 9.31, "highest_NQR_line_MHz": 5.24}, "S1": {"Vzz_1e21_V_per_m2": -2.72, "asymmetry": 0.39, "isotope": "33S", "quadrupole_coupling_size_MHz": 4.56, "highest_NQR_line_MHz": 2.33}, "S2": {"Vzz_1e21_V_per_m2": 5.51, "asymmetry": 1.0, "isotope": "33S", "quadrupole_coupling_size_MHz": 9.25, "highest_NQR_line_MHz": 5.34}, "S3": {"Vzz_1e21_V_per_m2": 3.51, "asymmetry": 0.36, "isotope": "33S", "quadrupole_coupling_size_MHz": 5.89, "highest_NQR_line_MHz": 3.01}, "S4": {"Vzz_1e21_V_per_m2": 4.83, "asymmetry": 0.71, "isotope": "33S", "quadrupole_coupling_size_MHz": 8.1, "highest_NQR_line_MHz": 4.38}, "S5": {"Vzz_1e21_V_per_m2": 9.31, "asymmetry": 0.44, "isotope": "33S", "quadrupole_coupling_size_MHz": 15.6, "highest_NQR_line_MHz": 8.06}}}, "ground_state": {"method": "r²SCAN", "program": "our DFT code", "energy_above_hull_meV_per_atom": 2, "magnetic_order_without_4f_moments": "none"}, "notes_on_the_results": {"notes": ["In 10²¹ V/m², Vzz comes out as −5.8 (asymmetry 0.56) at Dy1 and +2.39 (asymmetry 0.76) at Dy2. That isn't given as a value, since the 4f electrons are frozen as a round shell, which leaves out their own gradient.", "By Löwdin's projections, Cu1's d orbitals hold 9.79 electrons, and dxy + dx²−y² − (dxz + dyz)/2 − dz² is +0.03, with z along the axis of Vzz; Cu2's d orbitals hold 9.79 electrons, and dxy + dx²−y² − (dxz + dyz)/2 − dz² is 0.00, with z along the axis of Vzz. These counts move charge from anions to cations, so they compare only between sites with like neighbours, and to about 0.03 electron. A positive imbalance makes Vzz more positive, but uneven p orbitals, which aren't counted, often outweigh it.", "Where the asymmetry is near 1, Vzz's sign and axis say little."]}, "run_times": {"this_property": ["Our DFT code, r²SCAN single point with electric field gradients (19 atoms, 120 k-points): 16 s on 16 vCPUs (AMD EPYC).", "Our DFT code, r²SCAN single point (19 atoms, 120 k-points): 25 s on 16 vCPUs (AMD EPYC).", "Together these used 11 vCPU-minutes."]}}